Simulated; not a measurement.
{"formula": "Ba2Cu2S3", "space_group": "C2/m", "property": "lattice thermal conductivity", "of": {"temperature_K": 300}, "method": {"name": "harmonic phonons by finite displacements in r²SCAN+rVV10", "program": "Our DFT code for the forces and phonopy 4.13 for the interpolation, with our own scripts for the force constants and sums", "known_error": "In our tests of r²SCAN, 11 of 136 crystals with a measured structure had an imaginary mode, and in 7 crystals whose lowest mode was at 20i to 73i cm⁻¹, VASP's lay within 9 cm⁻¹ of it."}, "notes": ["Wavevectors q are in the reciprocal axes of the conventional cell.", "The remaining notes are on the crystal's structure and ground state.", "r²SCAN+rVV10 puts Cu's and Ag's filled d levels too high, so such a compound's gap is typically 0.6 to 1.1 eV too narrow, and can close."], "values": {"conductivity_W_per_m_K": null}, "structure": {"cell": {"a": 13.72, "b": 4.12, "c": 6.376, "beta": 99.47}, "sites": [["Ba", "4i", 0.3552, 0, 0.7706], ["Cu", "4i", 0.1124, 0, 0.7707], ["S", "2a", 0, 0, 0], ["S", "4i", 0.3255, 0, 0.2758]], "relaxed_in": "r²SCAN+rVV10", "starting_structure": "a calculated one from the Alexandria database"}, "ground_state": {"method": "r²SCAN+rVV10", "program": "our DFT code", "energy_above_hull_meV_per_atom": 83, "magnetic_order": "none"}, "notes_on_the_results": {"notes": ["No conductivity was calculated, since the Boltzmann equation needs every phonon to be real.", "There are imaginary modes at 1 of the 6 wavevectors that were calculated. The lowest calculated mode is 16i cm⁻¹ at q = (1, 0, 1/2). It has 49% of its kinetic energy on Ba, 30% on S and 22% on Cu. S moves furthest. So the crystal would probably distort at 0 K, unless zero-point motion prevents it. Heat can make such a structure stable, which harmonic phonons can't show."]}, "run_times": {"this_property": ["Our DFT code, r²SCAN+rVV10 single point, 65 runs: from 8 s (7 atoms, 384 k-points) to 36 s (14 atoms, 192 k-points) on 16 vCPUs (AMD EPYC), summing to 24 min.", "Our DFT code, r²SCAN DFPT permittivity and Born charges with their ground state (7 atoms, 128 k-points, 432-point k-mesh for the density and further k-points of its own for the field's response): 82 s on 4 vCPUs (AMD EPYC 9R45).", "phonopy, phonon spectrum and thermal properties from given force constants (7 atoms): 2 s on 4 vCPUs (AMD EPYC).", "phonopy, phonon density of states from given force constants (7 atoms): 2 s on 4 vCPUs (AMD EPYC).", "Together these used 6.6 vCPU-hours."]}}